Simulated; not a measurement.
{"formula": "CoC6N6H3", "space_group": "P-31m", "property": "band gap", "method": {"name": "HSE06, without phonons or spin–orbit coupling, but for the values that name the coupling", "program": "dft", "known_error": "In our tests on eight compounds of Cr, Fe, Co or Ni without moments, HSE06's gap was always wider than the measured one, by 0.5 to 2.3 eV, about as much as it lay above plain r²SCAN's."}, "notes": ["If this gap lies between the filled and the empty d levels of Co, HSE06 may overstate it, since in pyrite it sets such levels over 1 eV farther apart than GW does (Zhang and Jiang, 2021, Front. Chem. 9, 747972)."], "values": {"band_gap_eV": 6.74, "gap_type": "direct", "valence_top_at": "L", "conduction_bottom_at": "L", "least_direct_gap_eV": 6.74, "band_gap_with_spin_orbit_eV": 6.73}, "structure": {"cell": {"a": 6.403, "c": 5.601}, "sites": [["Co", "1a", 0, 0, 0], ["C", "6k", 0.2369, 0, 0.1952], ["N", "6k", 0.3783, 0, 0.3228], ["H", "3g", 0.5, 0, 0.5]], "relaxed_in": "r²SCAN", "starting_structure": "a calculated one from the Materials Project"}, "ground_state": {"method": "r²SCAN", "program": "dft", "energy_above_hull_meV_per_atom": 391, "band_gap_eV": 4.71, "magnetic_order": "none"}, "notes_on_the_results": {"notes": ["The gap with spin–orbit coupling is HSE06's, less the 0.01 eV that the coupling takes from the gap in r²SCAN on this structure."]}, "run_times": {"this_property": ["HSE06 single point with band energies (16 atoms, 36 k-points, bands at 2 k-points): 15 s on 16 vCPUs (Intel Xeon).", "r²SCAN+SOC single point with band energies (16 atoms, 4×4×4 k-mesh, with a search for the band edges over many further k-points): 13 s on 16 vCPUs (Intel Xeon).", "Together these used 7.5 vCPU-minutes.", "Of these, the runs added for a study of the band edges with spin–orbit coupling (methods run: r²SCAN+SOC) used 3.5 vCPU-minutes.", "A calculation may also rest on runs that weren't added for it."]}}